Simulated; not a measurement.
{"formula": "FeRhAu2", "space_group": "P4mm", "property": "electric field gradients and quadrupole couplings", "method": {"name": "r²SCAN", "program": "dft", "known_error": "These runs use the DFT code's usual PAW data, as the ground state did."}, "notes": ["The gradients are for atoms at rest. Vzz is the tensor's principal value of largest size. A coupling is the size of eQVzz/h, for the isotope's tabulated quadrupole moment Q (Stone, IAEA, INDC(NDS)-0833, 2021). A site's number counts its element's sites in the structure's order.", "Spin–orbit coupling is left out, which can move the gradients at and beside Au. In our tests it moved some heavy elements' by next to nothing, and Bi's in Bi₂Se₃ by over half.", "The gradients are those of the magnetic state, whose order, uneven filling of the orbitals or slight distortion can give a site a gradient or an asymmetry that the structure's symmetry forbids. Where it makes a site's atoms differ, the largest is given. An NQR line leaves out the hyperfine field of that order, which would split it.", "The remaining notes are on the crystal's structure and ground state.", "r²SCAN puts the magnetic metals Cr, Fe and Co too low in energy beside many of their compounds, so one that has been made can seem unstable, most of all where that element is among its competing phases.", "The magnetic orders were compared without spin–orbit coupling, which is strong on Rh, and can change which is lowest.", "r²SCAN can give a metal moments that are too large, or that the real one lacks, and can choose the wrong order."], "caution": "Some of these results are doubtful; see the notes after them.", "structure": {"cell": {"a": 2.903, "c": 7.363}, "sites": [["Fe", "1a", 0, 0, 0], ["Rh", "1b", 0.5, 0.5, 0.1981], ["Au", "1a", 0, 0, 0.4679], ["Au", "1b", 0.5, 0.5, 0.7528]], "relaxed_in": "r²SCAN", "starting_structure": "a calculated one from the Alexandria database"}, "values": {"sites": {"Fe": {"Vzz_1e21_V_per_m2": 0.65, "asymmetry": 0.0}, "Rh": {"Vzz_1e21_V_per_m2": 2.29, "asymmetry": 0.0}, "Au1": {"Vzz_1e21_V_per_m2": 1.44, "asymmetry": 0.0, "Vzz_axis": "along c", "isotope": "197Au", "quadrupole_coupling_size_MHz": 19.0, "highest_NQR_line_MHz": 9.49}, "Au2": {"Vzz_1e21_V_per_m2": -0.74, "asymmetry": 0.0, "Vzz_axis": "along c", "isotope": "197Au", "quadrupole_coupling_size_MHz": 9.77, "highest_NQR_line_MHz": 4.88}}}, "ground_state": {"method": "r²SCAN", "program": "dft", "energy_above_hull_meV_per_atom": 99, "magnetic_order": "ferromagnetic"}, "notes_on_the_results": {"notes": ["By Löwdin's projections in the DFT code, Au1's d orbitals hold 9.75 electrons, and dxy + dx²−y² − (dxz + dyz)/2 − dz² is +0.01, with z along the axis of Vzz; Au2's d orbitals hold 9.72 electrons, and dxy + dx²−y² − (dxz + dyz)/2 − dz² is 0.00, with z along the axis of Vzz. These counts move charge from anions to cations, so they compare only between sites with like neighbours, and to about 0.03 electron. A positive imbalance makes Vzz more positive, but uneven p orbitals, which aren't counted, often outweigh it.", "The gradient at Au1 and Au2 is less sure than the known error says. Those of linear gold(I) were 11 to 38% too small, and those of square-planar gold(III) up to 1.9 mm/s off, most of all where the measured one is near zero.", "At Fe and Rh, a coarser mesh of k-points may change the gradient by up to a quarter, or by 0.04 × 10²¹ V/m² where it is small."]}, "run_times": {"this_property": ["r²SCAN single point with electric field gradients (4 atoms, 15,884 k-points, spin-polarised): 2.2 min on 16 vCPUs (Intel Xeon).", "r²SCAN single point with electric field gradients on a coarser k-mesh as a check (4 atoms, 6,272 k-points, spin-polarised): 2.4 min on 4 vCPUs (Intel Xeon).", "r²SCAN single point (4 atoms, 4,096 k-points, spin-polarised): 2.6 min on 4 vCPUs (AMD EPYC).", "Together these used 55 vCPU-minutes."]}}